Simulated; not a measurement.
{"formula": "Ca2LaAg9", "space_group": "R-3m", "property": "optical response and colour of a metal", "method": {"name": "r²SCAN", "program": "dft", "known_error": "In our tests on 21 metals, its reflectance near 633 nm missed the measured one by 4 percentage points in the median, but by 19 to 28 in copper, TiN and AuAl₂, and in an earlier test by 38 in VN."}, "notes": ["The spectrum is that of independent particles, without local fields or spin–orbit coupling. The free electrons' damping isn't calculated, but taken as 0.1 eV. The transitions between bands are smeared by 0.1 eV, and their lifetimes, which would smooth peaks and dips, are left out.", "A reflectance is a flat surface's at normal incidence, and the colour is that of its mirror reflection in daylight. They and ε are means over polarisations. The film is free-standing and has that mean ε, and the sunlight is AM1.5G. The sphere is far smaller than the wavelength, and a value for a range is a mean over photon energy.", "r²SCAN puts the filled d bands of Ag too high, so any transitions from them begin too low, in a true metal by some tenths of an eV. r²SCAN misplaces the f levels of La, so the transitions from or to them are unreliable.", "The lowest plasmon is taken as the first energy at which ε₁ rises through zero with an ε₂ under 2, or under 5 if that zero is sharp. The strongest peak of energy loss can lie far higher."], "structure": {"cell": {"a": 5.673, "c": 27.777}, "sites": [["Ca", "6c", 0, 0, 0.1434], ["La", "3a", 0, 0, 0], ["Ag", "3b", 0, 0, 0.5], ["Ag", "6c", 0, 0, 0.3327], ["Ag", "18h", 0.166, 0.834, 0.2494]], "relaxed_in": "r²SCAN", "starting_structure": "a calculated one from the Alexandria database"}, "values": {"unscreened_plasma_energy_of_free_electrons_eV": 3.79, "least_unscreened_plasma_energy_over_polarisations_eV": 3.6, "polarisation_of_plasmon_and_onset": "along c", "lowest_plasmon_eV": 3.34, "interband_onset_eV": null, "width_of_clear_window_above_plasmon_eV": 0.0, "reflectance_percent": {"450 nm": 59, "550 nm": 74, "633 nm": 76, "650 nm": 76}, "permittivity_at_633_nm": {"ε1": -13, "ε2": 8.2}, "interband_ε2": {"0.5 eV": 124, "0.75 eV": 73, "1 eV": 36, "1.25 eV": 19, "1.5 eV": 13, "2 eV": 7.6, "3 eV": 3.3, "5 eV": 4.7}, "plasmonic_quality_−ε1/ε2_at_633_nm": 1.5, "colour_CIELAB": {"L*": 89, "a*": -2, "b*": 11, "C*": 12}, "sunlight_absorbed_by_an_opaque_piece_percent": 25, "daylight_through_a_10_nm_film_percent": 47, "width_of_hyperbolic_range_eV": 0.0, "absorption_of_a_small_sphere_in_water_um2_per_um3": {"400 to 700 nm": 45, "700 to 1350 nm": 3.3}, "mean_interband_ε2_from_800_to_2500_nm": 47}, "ground_state": {"method": "r²SCAN", "program": "dft", "energy_above_hull_meV_per_atom": 28, "magnetic_order": "none"}, "notes_on_the_results": {"notes": ["The free electrons' plasma energy is 3.79 eV (3.6 across c and 4.2 along c). The plasmon is given for light polarised along c, where the crystal conducts best. With the transitions between bands, the lowest plasmon lies at 3.34 eV, where that polarisation's ε₁ rises through zero and ε₂, with the free electrons' part, is 2.6. With such a loss a zero counts only if its width is under a fifth of its energy, and this one's width is 0.60 eV. By axis, the lowest plasmons are: none under 8 eV (a zero at 3.50 eV is too damped) across c and 3.34 eV along c.", "Up to 8 eV, the mean ε₂ of the transitions between bands has a local peak of 5.2 at 4.5 eV. For light polarised along c, the ε₂ of the transitions between bands is already over 1 at 0.3 eV, the lowest energy that is looked at, so no onset is given. It is over 1 at the plasmon, so no clear window, in which it would stay under 1, opens there.", "At 633 nm, depending on the polarisation, it reflects 73% across c and 80% along c, a contrast of 7 points.", "Between 0.5 and 5 eV, a small sphere of it in water absorbs with its most prominent peak at 3.00 eV, where its cross-section for each volume is 92 μm² per μm³ and ε is −2.7 + 2.9i. The sphere's plasmon needs ε₁ near −3.5 and a small ε₂.", "From 4.31 eV to 4.82 eV, ε₁ is negative for one polarisation and positive for another, and that is the widest of several such stretches. But to count as hyperbolic it has to be larger in size than ε₂ in both, and no such range is 0.05 eV wide. Within that stretch it comes nearest at 4.54 eV, where ε is 0.45 + 5.4i across c and −0.41 + 5.1i along c."]}, "run_times": {"this_property": ["r²SCAN single point with independent-particle optics (12 atoms, 256 k-points, 198 bands, k·p interpolation between the k-points): 2.6 min on 4 vCPUs (Intel Xeon)."]}}